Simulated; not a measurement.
{"material": "amorphous La₆₆Si₂₂Hf₁₂ oxide", "family": "amorphous high-κ oxides", "design": {"base": "La", "second": "Si", "second_percent": 22, "third": "Hf", "third_percent": 12, "fourth": null, "fourth_percent": 0, "nitrogen": 0}, "nominal_atomic_percent": {"Hf": 4.49, "La": 24.72, "O": 62.55, "Si": 8.24}, "method": "The learned potential PET-MAD-S 1.6 cooled 6 melts of about 97 atoms (starting temperature 4000 to 4400 K) at 88 to 98 K/ps, with its pressure corrected to DFT's, to 45% of their starting temperature, and then to 300 K in a few ps. r²SCAN+rVV10 then relaxed each glass's atoms and volume at 0 K. Springs kept the hot anions from pairing. So fast a quench leaves more disorder than a real glass has, and the composition may really crystallise or unmix. VASP then calculated the cells in r²SCAN+rVV10 at one k-point, without spin. A cell counts as relaxed if no force is over 0.15 eV/Å. A learned potential proposes how the ions follow a strain or a field, and directions in which it slides are pinned. That can leave one cell's modulus a fifth too high. The moduli are Voigt's averages, an upper bound. Neighbours are counted within 1.32 times the cation's usual distance to its three nearest anions, and their means are over the cations. The mean bond length averages each kind of bond's median. The formation energy is from the elements' crystals and molecules, whose runs had their own cutoff and k-meshes, with no correction. The electrons' responses are plain r²SCAN's. The spectrum is of independent electrons on a finer mesh, with the empty bands raised by HSE06's shift. Tauc's line is fitted where α is 30,000 to 200,000 per cm, and no gap is given where it ends well below the cells' lowest transitions. The index is at 633 nm, from ε∞ in a finite field, with that spectrum's dispersion.", "check_against_measurements": {"summary": "Against measurements on dense films and bulk glasses of oxides and oxynitrides, this method's mean error, and its root-mean-square error in a change, were: density 1% low and 5% (45 cases); Young's modulus 18% low and 21% (29 cases); index 1% high and 3% (34 cases); dielectric constant κ 3% low and 37% (76 cases); Tauc gap 13% low and 23% (31 cases, and 1 with no value). Over amorphous materials of all sorts, they were 1% high and 2% for 50 bond lengths, and 1% high and 13% for 53 coordination numbers. No formation energy or thermal conductivity was compared.", "properties": {"density": {"bar": "met", "least_change_taken_as_resolved": "12%"}, "Young's modulus": {"bar": "missed, with an error in a change of 21% (23% among films), against a bar of 11% and 64% for predicting no change", "least_change_taken_as_resolved": "26%"}, "refractive index": {"bar": "missed, with an error in a change of 4.1% among films, against a bar of 3.5% and 19% for predicting no change", "least_change_taken_as_resolved": "7%"}, "dielectric constant κ": {"bar": "missed, with an error in a change of 37% (45% among films), against a bar of 15% and 90% for predicting no change", "least_change_taken_as_resolved": "57%"}, "Tauc gap": {"bar": "missed, with an error in a change of 23%, against a bar of 9% and 39% for predicting no change", "least_change_taken_as_resolved": "26%"}, "mean bond length": {"bar": "missed, with an error in a change of 2.7% among films, against a bar of 2% and 22% for predicting no change", "least_change_taken_as_resolved": "4%"}, "mean coordination number": {"bar": "missed, with an error in a change of 13% (15% among films), against a bar of 10% and 69% for predicting no change", "least_change_taken_as_resolved": "17%"}}}, "known_limit": "In the comparison with measurements, five of nine films with much La or Zr had a calculated κ of 1.6 to 1.8 times the measured one, though two of LaLuO₃ had a third too little. So a rise in κ that comes from adding either may not be real.", "density_g_per_cm3": {"mean": 5.959, "standard_error": 0.04, "cells": 6}, "youngs_modulus_gpa": {"mean": 83.174, "standard_error": 2.446, "cells": 6}, "refractive_index": {"mean": 1.958, "standard_error": 0.006, "cells": 4}, "static_dielectric_constant": {"mean": 19.385, "standard_error": 0.953, "cells": 4}, "tauc_gap_ev": {"mean": 5.498, "standard_error": 0.043, "cells": 4}, "mean_coordination": {"mean": 6.128, "standard_error": 0.048, "cells": 6}, "mean_bond_length_angstrom": {"mean": 2.316, "standard_error": 0.004, "cells": 6}, "formation_energy_ev_per_atom": {"mean": -3.606, "standard_error": 0.006, "cells": 6}, "reuss_lower_bound_on_youngs_modulus_gpa": 75.798, "neighbours": {"Hf": {"O": {"number": 5.885, "median_distance_angstrom": 2.08}}, "La": {"O": {"number": 6.882, "median_distance_angstrom": 2.484}}, "O": {"Hf": {"number": 0.42, "median_distance_angstrom": 2.08}, "La": {"number": 2.723, "median_distance_angstrom": 2.484}, "Si": {"number": 0.527, "median_distance_angstrom": 1.634}}, "Si": {"O": {"number": 4.0, "median_distance_angstrom": 1.634}}}, "spectrum": {"note": "Near and below the gap it includes the defect states that so fast a quench leaves.", "photon_energy_ev": [4.5, 5.0, 5.5, 6.0, 6.5, 7.0, 7.5, 8.0, 8.5], "epsilon_2": [0.0, 0.0, 0.037, 0.344, 1.251, 2.874, 3.821, 3.896, 3.868]}, "notes_on_the_results": {"remarks": ["HSE06's highest filled and lowest empty levels at Γ, which may be a defect's, lie 5.06, 5.01, 4.99, 5.25 eV apart in the cells. It puts the six levels on each side of the gap 1.14 eV further apart, on average, than r²SCAN does.", "Tauc's line is fitted to the cells' mean r²SCAN spectrum of independent electrons, raised by that much, where α is 30,000 to 200,000 cm⁻¹. α first reaches 10,000 cm⁻¹ at 5.65 eV and 100,000 cm⁻¹ at 6.30 eV.", "The cells' own indices are 1.965, 1.954, 1.943, 1.969, and those cells' mean density is 5.936 g/cm³."]}, "run_times": ["melt and quench on the learned potential PET-MAD-S 1.6 (with VASP's single points, to correct its pressure), 6 runs (96 to 99 atoms): 7,627 to 10,432 s each on 4 vCPUs (AMD EPYC).", "r²SCAN+rVV10 relaxation in VASP, 6 runs (96 to 99 atoms): 382 to 938 s each on 16 vCPUs (AMD EPYC, Intel Xeon).", "r²SCAN response to a field in VASP, 4 runs (96 to 99 atoms): 1,567 to 4,006 s each on 16 vCPUs (AMD EPYC, Intel Xeon).", "r²SCAN+rVV10 force constants in VASP, 4 runs (96 to 99 atoms): 718 to 2,783 s each on 16 vCPUs (AMD EPYC, Intel Xeon).", "r²SCAN+rVV10 elastic constants in VASP, 6 runs (96 to 99 atoms): 2,077 to 3,615 s each on 16 vCPUs (AMD EPYC, Intel Xeon).", "HSE06 levels in VASP, 4 runs (96 to 99 atoms): 435 to 586 s each on 16 vCPUs (AMD EPYC, Intel Xeon).", "r²SCAN optical spectrum in VASP, 4 runs (96 to 99 atoms): 935 to 1,255 s each on 16 vCPUs (AMD EPYC, Intel Xeon).", "r²SCAN response to a field in VASP (again, by damped steps, as the Born charges had missed their sum rule) (96 atoms): 4,084 s on 16 vCPUs (AMD EPYC)."]}